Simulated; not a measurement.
{"property": "core-level binding energies and their shifts (XPS)", "surface": "hydroxylated hexagonal La₂O₃(0001), with 10.0 OH per nm²", "species": "What this step leaves on the surface.", "step": "First ligand exchange, on hydroxylated hexagonal La₂O₃(0001), with 10.0 OH per nm²: ZrCp(NMe₂)₃ binds at O–H and loses NMe₂ as HNMe₂", "equation": "O–H* + ZrCp(NMe₂)₃ → O–Zr(C₅H₅)(NMe₂)₂* + HNMe₂", "notation": "A star marks what is bound to the surface. Cp is cyclopentadienyl and NMe₂ is dimethylamido.", "molecules": ["ZrCp(NMe₂)₃, (cyclopentadienyl)tris(dimethylamido)zirconium", "HNMe₂, dimethylamine"], "structure_from": "r²SCAN+rVV10 in our DFT code relaxed it, after a search with a learned potential. In that functional the step's energy is -1.93 eV, where a negative one is downhill. That doesn't show that the step occurs, and the product may have lower forms.", "series": ["Core levels after a step on several surfaces: ZrCp(NMe₂)₃ binds at X–H and loses NMe₂ as HNMe₂, changing the surface", "Core levels after a step on hydroxylated hexagonal La₂O₃(0001), with 10.0 OH per nm²: M(C₅H₅)(NMe₂)₃ binds at O–H and loses NMe₂ as HNMe₂, changing the central atom M", "Core levels after a step on hydroxylated hexagonal La₂O₃(0001), with 10.0 OH per nm²: a precursor of Zr binds at O–H and loses NMe₂ as HNMe₂, changing the rest of the precursor", "Core levels after a step on hydroxylated hexagonal La₂O₃(0001), with 10.0 OH per nm²: ZrCp(NMe₂)₃ loses one NMe₂ after another, the first as it arrives from the gas, changing the number of ligands already lost"], "slab": "The slab was cut from the bulk crystal, with 2 layers of five planes, of which the lowest is held. Water was split on it, at places that were sought with the learned potential PET-MAD and ranked in r²SCAN+rVV10. Its top layer is an oxyhydroxide, with one OH in twelve buried. Its back is bare and relaxed. Here its cell has 60 O, 36 La, 28 H, Zr, 9 C and 2 N in all, on 1.20 nm², which makes 0.83 of the added species per nm². The ending has many forms. This is the lowest that a search found in this cell, and an adsorbate may bring about a lower one. The clean face is metastable, as a rearranged form of a slab of 108 atoms lies about 0.2 eV lower in r²SCAN+rVV10.", "definition": "A binding energy is the energy that takes one electron out of that atom's core shell, with the other electrons relaxed and the nuclei held, as in the main line of an X-ray photoelectron spectrum (XPS). It counts from the clean face's vacuum level, with the substrate's own lines held where they are on the clean face, as spectra are aligned in practice. A measured spectrum counts from the sample's Fermi level, and so lies several eV lower, so it's the distances between the lines here, the substrate's included, that compare with one. A shift is this line less the other, so that a positive one is a higher binding energy. Its initial-state part is the change in the depth of the shell's Kohn–Sham level without a hole, and its final-state part is the rest, which is negative where the hole is better screened. Satellites, multiplets and vibrations are left out.", "method": "Plane-wave PAW DFT in VASP 6.6.1, in r²SCAN, HSE06 and PBEsol, all on that one structure, with a cutoff of 450 eV, real-space projectors, Gaussian smearing of 0.05 eV, the Γ point, and the Coulomb kernel cut off across the vacuum. The PAW files are O, La, H, Zr_sv, C and N_GW. Each energy is the difference of two self-consistent total energies, with and without the hole (ΔSCF). The hole is spherical and has no spin, and the rest of the core is frozen. The runs have no spin. The electron leaves the slab. Our own classical correction turns the thin slab, with a hole in every cell, into a thick solid with one hole. It treats the hole as a charge in a layered dielectric (after Komsa and Pasquarello, Phys. Rev. Lett. 110, 095505, 2013), whose permittivity is the slab's own answer to a field in r²SCAN. With a hole the bands' fillings are held, with few or no empty bands, so VASP's warnings of too few bands and of their order are expected. The energy is minimised until a step gains under 3 meV, or for at most 16 steps (twice, if those still gain over 30), in PBEsol from the ground state's orbitals, and then in each other functional from the last one's. That aims at the state which grows out of the ground state, though where the hole pulls an empty level down, electrons can drift into it. Charges are Bader's, from critic2, and count the hole's own. They're only a rough guide to a shift, since a hole makes its atom's basin swell, and the border between two atoms of one element moves easily. So a species' gain of Bader electrons overstates what the hole draws from the slab, most of all where its atom is bonded to the surface. A bond here is a distance within about 0.4 Å of the sum of two covalent radii.", "scale": "The calculation gives only differences, so each functional is made to match one measured line of each element, which no shift depends on: Zr 3d5/2 at 178.8 eV from the Fermi level in zirconium (as given by the X-Ray Data Booklet), with HSE06 made to match r²SCAN on ZrCl4 gas instead; N 1s at 405.52 eV in NH3 gas (as given by Jana and Herbert, 2023); C 1s at 290.84 eV in CH4 gas (as given by Wang and Chong, 2025); O 1s at 539.9 eV in H2O gas (as given by Ozaki et al., 2016). ", "known_errors": "Our lab check was on OH, water and small molecules on oxides, half of them on TiO₂. r²SCAN missed 14 measured shifts between two lines of one element in one sample by 0.30 eV on average, or 11% of their mean size (HSE06 by 0.31 eV and PBEsol by 0.29 eV), and by 1.1 at most, and had the right sign in 14 of the 14 of 0.2 eV or more. It missed 4 distances between lines of unlike elements by 0.34 eV on average, or 0.16% (HSE06 by 0.26 eV and PBEsol by 0.53 eV), and by 0.5 at most. That met our own marks. It had no case like this one, with such a species on this sort of substrate, so these values' errors may be larger. A transition metal's own line in a compound is less sure: r²SCAN missed 6 measured shifts of Ti, Cr, Fe and Co between gases by 0.45 eV on average, or 18% (HSE06 by 0.30 eV). The scale of Zr is set in a metallic crystal, and carries over to other materials less well. On such scales r²SCAN's binding energies of gases were off from measurements by -0.1 to +0.1 eV for Sn, -1.2 to -0.3 eV for Ti, -1.1 to -0.3 eV for Cr, +0.3 to +0.4 eV for Fe and +0.2 to +0.9 eV for Co (at most 0.3%), and no other element was tested. A distance between such a line and another element's has that error too, and shifts between like compounds should be surer. On the molecules by which we chose the PAW files, r²SCAN's shifts differed on average from those of all-electron PySCF, whose whole core relaxes, by 0.05 eV for Zr (2%; 4 molecules; 0.05 eV in the final-state part alone), 0.04 eV for N (1%; 8 molecules; 0.02 eV in the final-state part alone), 0.05 eV for C (1%; 10 molecules; 0.03 eV in the final-state part alone) and 0.03 eV for O (2%; 8 molecules; 0.05 eV in the final-state part alone). In tests on a few insulators and semiconductors, a line moved by 0.03 eV on average and 0.16 at most with the holes twice as far apart, at the same coverage (21 holes, in PBEsol); by 0.03 eV on average and 0.10 at most with a thicker slab (9 holes, in PBEsol); by 0.01 eV on average and 0.08 at most with a finer k-mesh (15 holes, in PBEsol); by 0.03 eV on average and 0.13 at most with a cutoff of 600 eV and exact projectors (9 holes, in r²SCAN). Between our thin slabs of one compound, the distance of the substrate's own lines from each other varies by up to about 0.4 eV (0.7 in SrTiO₃). No shift of a surface species from a free molecule was checked against measurements, and such a one also has the error of the face's vacuum level. The lines are for this coverage, and include the field of the species in the other cells. In three PBEsol tests outside metals, a quarter of the coverage moved a line by 0.14 to 0.37 eV, or 14 to 27% of the species' change to the vacuum level. A line also depends on its structure: bonds 0.02 Å shorter moved one molecule's Hf 4f by 0.22 eV.", "not_calculated": "La's line, which charge transfer splits in two.", "substrate": {"about": "Its own lines are of a hole on one atom near the clean slab's middle, which is only 6 Å under its outermost atoms, moved by their initial-state shifts to the mean of that element's atoms there.", "doubt": "The energy of the hole in O was slow to settle, so such a line, and the shifts from it, are less sure.", "binding_energy_eV": {"O 1s": {"r²SCAN": 532.08, "HSE06": 532.0, "PBEsol": 532.34}}, "standard_deviation_of_those_atoms'_levels_in_r²SCAN_eV": {"O": 0.11}, "electronic_permittivity_in_the_slab's_middle_in_r²SCAN": 4.2, "change_of_the_vacuum_level_from_the_clean_face's_in_r²SCAN_eV": 0.6}, "lines": [{"line": "Zr 3d5/2", "atom": "Zr1", "which_is": "Zr in C9H17N2Zr, bonded to 2 N and 5 C, and to 2 O of the surface", "atoms_like_it_with_itself": 1, "bond_lengths_ang": {"N": [2.18, 2.2], "C": [2.58, 2.58, 2.63, 2.64, 2.67], "surface O": [1.93, 2.26]}, "height_over_the_clean_face's_outermost_heavy_atom_ang": 1.6, "doubt": "Its energy was slow to settle, as La₂O₃'s is without a hole too, and so is a little less sure.", "binding_energy_eV": {"r²SCAN": 184.49, "HSE06": 184.45, "PBEsol": 184.17}, "shifts": [{"from": "free ZrCp(NMe2)3's Zr bonded to 3 N and 5 C", "eV": {"r²SCAN": -0.97, "HSE06": -0.94, "PBEsol": -1.02}, "initial-state_part_in_r²SCAN_eV": -0.24, "final-state_part_in_r²SCAN_eV": -0.73}], "in_r²SCAN": {"bader_charge_without_and_with_the_hole_e": [2.41, 2.34], "species'_gain_of_bader_electrons_with_the_hole": 0.37, "correction_for_the_hole's_images_already_included_eV": 3.4}}, {"line": "N 1s", "atom": "N2", "which_is": "N in C9H17N2Zr, bonded to 2 C and Zr", "atoms_like_it_with_itself": 2, "bond_lengths_ang": {"C": [1.44, 1.45], "Zr": [2.18]}, "hydrogen_bonds": ["accepted from O, 2.16 Å from the H"], "height_over_the_clean_face's_outermost_heavy_atom_ang": 2.1, "doubt": "Its energy was slow to settle, as La₂O₃'s is without a hole too, and so is a little less sure.", "binding_energy_eV": {"r²SCAN": 401.08, "HSE06": 401.11, "PBEsol": 401.25}, "shifts": [{"from": "free ZrCp(NMe2)3's N bonded to 2 C and Zr (the mean of 3 such atoms, at 402.79 eV in r²SCAN, which lie from 402.59 to 402.92)", "eV": {"r²SCAN": -1.71, "HSE06": -1.7, "PBEsol": -1.74}, "initial-state_part_in_r²SCAN_eV": -0.9, "final-state_part_in_r²SCAN_eV": -0.81}], "in_r²SCAN": {"bader_charge_without_and_with_the_hole_e": [-1.27, -1.2], "species'_gain_of_bader_electrons_with_the_hole": 0.17, "range_of_the_like_atoms'_initial-state_shifts_from_this_one_eV": [0.0, 0.22], "correction_for_the_hole's_images_already_included_eV": 3.43}}, {"line": "C 1s", "atom": "C3", "which_is": "C in C9H17N2Zr, bonded to 3 H and N", "atoms_like_it_with_itself": 4, "bond_lengths_ang": {"H": [1.09, 1.1, 1.11], "N": [1.44]}, "height_over_the_clean_face's_outermost_heavy_atom_ang": 1.8, "doubt": "Its energy was slow to settle, as La₂O₃'s is without a hole too, and so is a little less sure.", "binding_energy_eV": {"r²SCAN": 289.11, "HSE06": 289.14, "PBEsol": 289.05}, "shifts": [{"from": "free ZrCp(NMe2)3's C bonded to 3 H and N", "eV": {"r²SCAN": -1.7, "HSE06": -1.66, "PBEsol": -1.75}, "initial-state_part_in_r²SCAN_eV": -0.63, "final-state_part_in_r²SCAN_eV": -1.07}], "in_r²SCAN": {"bader_charge_without_and_with_the_hole_e": [0.39, -0.75], "species'_gain_of_bader_electrons_with_the_hole": 0.12, "range_of_the_like_atoms'_initial-state_shifts_from_this_one_eV": [-0.17, 0.23], "correction_for_the_hole's_images_already_included_eV": 3.4}}, {"line": "C 1s", "atom": "C4", "which_is": "C in C9H17N2Zr, bonded to H, 2 C and Zr", "atoms_like_it_with_itself": 5, "bond_lengths_ang": {"H": [1.08], "C": [1.41, 1.41], "Zr": [2.58]}, "height_over_the_clean_face's_outermost_heavy_atom_ang": 3.5, "doubt": "Its energy was slow to settle, as La₂O₃'s is without a hole too, and so is a little less sure.", "binding_energy_eV": {"r²SCAN": 288.42, "HSE06": 288.53, "PBEsol": 288.45}, "shifts": [{"from": "free ZrCp(NMe2)3's C bonded to H, 2 C and Zr", "eV": {"r²SCAN": -1.41, "HSE06": -1.42, "PBEsol": -1.44}, "initial-state_part_in_r²SCAN_eV": -0.63, "final-state_part_in_r²SCAN_eV": -0.78}], "in_r²SCAN": {"bader_charge_without_and_with_the_hole_e": [-0.19, -1.27], "species'_gain_of_bader_electrons_with_the_hole": 0.16, "range_of_the_like_atoms'_initial-state_shifts_from_this_one_eV": [-0.07, 0.07], "correction_for_the_hole's_images_already_included_eV": 3.56}}, {"line": "O 1s", "atom": "O5", "which_is": "surface O bonded to H and 2 La, and to Zr of the species", "atoms_like_it_with_itself": 1, "bond_lengths_ang": {"H": [0.96], "La": [2.58, 2.69], "species Zr": [2.26]}, "hydrogen_bonds": ["donated to O, 2.28 Å from the H"], "height_over_the_clean_face's_outermost_heavy_atom_ang": 0.1, "doubt": "Its energy was slow to settle, as La₂O₃'s is without a hole too, and so is a little less sure.", "binding_energy_eV": {"r²SCAN": 534.59, "HSE06": 534.57, "PBEsol": 534.57}, "shifts": [{"from": "the substrate's own line", "eV": {"r²SCAN": 2.51, "HSE06": 2.56, "PBEsol": 2.23}, "initial-state_part_in_r²SCAN_eV": 1.38, "final-state_part_in_r²SCAN_eV": 1.13}], "in_r²SCAN": {"bader_charge_without_and_with_the_hole_e": [-1.34, -0.85], "correction_for_the_hole's_images_already_included_eV": 3.23}}, {"line": "O 1s", "atom": "O6", "which_is": "surface O bonded to 2 La, and to Zr of the species", "atoms_like_it_with_itself": 1, "bond_lengths_ang": {"La": [2.51, 2.55], "species Zr": [1.93]}, "height_over_the_clean_face's_outermost_heavy_atom_ang": 0.0, "doubt": "Its energy was slow to settle, as La₂O₃'s is without a hole too, and so is a little less sure.", "binding_energy_eV": {"r²SCAN": 532.71, "HSE06": 532.63, "PBEsol": 532.88}, "shifts": [{"from": "the substrate's own line", "eV": {"r²SCAN": 0.62, "HSE06": 0.62, "PBEsol": 0.54}, "initial-state_part_in_r²SCAN_eV": 0.46, "final-state_part_in_r²SCAN_eV": 0.16}], "in_r²SCAN": {"bader_charge_without_and_with_the_hole_e": [-1.27, -0.79], "correction_for_the_hole's_images_already_included_eV": 3.27}}], "agreement_of_the_functionals": {"shifts_whose_sign_they_agree_on": 6, "shifts_whose_sign_they_disagree_on": 0, "their_mean_span": "0.11 eV, or 7% of the shifts' mean size"}, "clean_face's_top_atoms'_binding_energies_in_r²SCAN_eV": ["O bonded to H and 2 La, 0.0 Å deep: 534.17", "O bonded to H and 3 La, 0.3 Å deep: 534.66", "O bonded to 4 La, 2.4 Å deep: 532.16", "O bonded to 6 La, 3.3 Å deep: 531.82", "O bonded to 5 La, 3.2 Å deep: 531.90"], "structure": {"about": "In Å, with z along the outward normal. The atoms with lines are numbered, and the rest of the species and the slab's nearest atoms follow.", "cell_ang": [[11.786, 0.0, 0.0], [-5.893, 10.207, 0.0], [0.0, 0.0, 27.0]], "atoms": ["Zr1 0.00 0.00 0.00", "N2 1.59 1.40 0.50", "C3 2.97 1.05 0.23", "C4 1.12 -1.31 1.92", "O5 -1.65 -0.55 -1.45", "O6 0.97 -0.36 -1.63", "C 0.60 -2.29 1.04", "C -0.82 -2.24 1.13", "C -1.16 -1.24 2.07", "C 0.03 -0.67 2.55", "H 1.17 -2.97 0.42", "H -1.52 -2.86 0.60", "H -2.16 -0.97 2.37", "H 0.11 0.13 3.27", "H 2.17 -1.10 2.08", "C 1.56 2.14 1.75", "H 2.07 1.60 2.56", "H 2.07 3.12 1.66", "H 0.53 2.33 2.07", "H 3.63 1.93 0.18", "H 3.41 0.41 1.02", "H 3.03 0.49 -0.70", "C -1.07 3.15 0.33", "N -1.33 1.74 0.24", "C -2.66 1.48 0.75", "H -1.16 3.55 1.35", "H -1.79 3.74 -0.27", "H -0.07 3.39 -0.04", "H -2.78 1.79 1.80", "H -3.45 2.01 0.18", "H -2.91 0.41 0.70", "H -2.52 -0.19 -1.26", "H -1.92 2.02 -1.54", "H 1.62 -6.84 -0.87", "H 3.72 -1.14 -1.50", "H -0.45 -3.06 -1.02", "H 3.26 3.54 -0.89", "H 1.21 2.25 -1.45", "O 3.85 -0.86 -2.41", "La 1.65 -2.24 -3.16", "La -0.41 0.76 -3.45", "La -2.41 -2.25 -3.24", "O 3.55 3.68 -1.80", "O 1.37 -6.68 -1.78", "O -2.17 2.18 -2.48", "La 3.31 1.40 -3.26", "H 3.53 -3.69 -0.88", "O 1.11 2.43 -2.40", "O -0.41 -3.38 -1.93", "O -4.48 -0.84 -2.22", "H -4.50 -1.44 -1.47", "O -0.37 -1.57 -4.14", "La 3.26 -5.68 -3.23", "H -4.22 -3.74 -0.89", "O 1.81 0.24 -4.71"]}, "run_times": ["the ground state of a slab in VASP, in PBEsol and then r²SCAN and then HSE06, with its answer to a field (136 atoms): 5,577 s on 16 vCPUs (Intel Xeon).", "a core hole of a slab in VASP, in PBEsol and then r²SCAN and then HSE06, 6 runs (136 atoms): 2,060 to 3,029 s each on 16 vCPUs (AMD EPYC)."]}